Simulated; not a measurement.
{"material": "amorphous In₆₉Ga₂₁Al₁₀ oxide", "nominal_atomic_percent": {"Al": 4.0, "Ga": 8.4, "In": 27.6, "O": 60.0}, "how_its_cells_were_made": "The learned potential PET-MAD-S 1.6 cooled 6 melts of about 100 atoms (starting temperature 3300 to 4000 K) at 74 to 87 K/ps, with its pressure corrected to DFT's, to 45% of their starting temperature, and then to 300 K in a few ps. VASP, in r²SCAN+rVV10 without spin, then relaxed each glass's atoms and volume at 0 K. Springs kept the hot anions from pairing. So fast a quench leaves more disorder than a real glass has, and the composition may really crystallise or unmix.", "cell": "Number 4 of 6. One cell's values scatter about the glass's.", "atoms_in_the_cell": {"Al": 4, "Ga": 9, "In": 27, "O": 60}, "structure": {"method": "A learned potential's quench, last relaxed in r²SCAN+rVV10 by our DFT code.", "cubic_cell_side_angstrom": 10.865, "positions_angstrom": {"Al": [[6.63, 1.51, 6.29], [4.5, 6.03, 3.61], [7.53, 9.8, 0.46], [6.38, 2.51, 3.45]], "Ga": [[2.66, 8.78, 10.27], [2.27, 0.78, 5.65], [10.61, 5.13, 1.57], [9.28, 0.2, 9.67], [0.23, 9.06, 4.4], [5.22, 10.53, 4.81], [5.17, 7.39, 10.44], [7.52, 8.2, 8.6], [3.23, 8.46, 4.96]], "In": [[6.53, 4.66, 6.06], [7.92, 5.62, 3.12], [8.95, 10.55, 6.65], [1.45, 5.71, 9.36], [9.04, 3.23, 8.37], [5.51, 8.77, 2.27], [1.21, 0.28, 8.47], [9.36, 3.2, 4.95], [1.04, 2.61, 10.56], [7.72, 5.74, 10.61], [4.74, 9.88, 7.68], [10.4, 8.25, 1.34], [0.8, 2.57, 2.85], [2.44, 6.64, 1.55], [3.62, 3.12, 4.23], [4.23, 2.64, 8.27], [9.34, 6.43, 6.87], [5.13, 4.17, 0.88], [2.38, 10.76, 2.26], [4.64, 0.77, 10.84], [8.35, 2.62, 0.92], [4.11, 6.34, 7.63], [1.42, 3.32, 7.2], [6.83, 7.98, 5.32], [8.59, 0.08, 3.33], [0.82, 5.71, 4.43], [1.12, 8.31, 7.2]], "O": [[3.87, 0.08, 6.11], [5.93, 10.41, 1.01], [0.17, 3.79, 8.92], [5.66, 8.38, 8.87], [8.57, 4.37, 6.75], [2.95, 10.42, 0.27], [9.88, 4.72, 3.36], [1.37, 5.01, 0.44], [8.15, 6.41, 5.04], [6.07, 2.92, 7.19], [4.89, 0.68, 8.82], [2.55, 9.49, 8.49], [0.58, 6.64, 2.49], [7.18, 4.47, 1.54], [0.74, 9.47, 2.67], [2.33, 1.31, 3.89], [1.74, 9.62, 5.36], [3.25, 7.07, 9.47], [0.1, 0.67, 10.19], [4.69, 4.84, 4.85], [5.66, 1.54, 4.75], [0.19, 4.26, 5.83], [5.98, 6.43, 6.88], [9.23, 6.36, 1.13], [2.27, 2.04, 8.92], [2.97, 4.63, 8.17], [3.95, 8.04, 0.86], [0.23, 6.63, 8.02], [10.6, 9.77, 7.8], [4.62, 2.77, 10.4], [4.92, 2.84, 2.57], [10.36, 3.28, 1.11], [3.96, 9.79, 3.44], [3.15, 2.61, 6.22], [9.51, 9.82, 4.77], [6.74, 7.98, 0.55], [7.53, 1.64, 2.54], [6.72, 9.72, 3.9], [1.16, 7.89, 0.07], [8.2, 8.46, 6.89], [8.78, 9.49, 1.74], [0.79, 1.27, 6.63], [5.63, 5.64, 10.23], [8.3, 6.57, 8.81], [8.09, 3.73, 10.06], [3.07, 7.09, 3.72], [6.02, 6.96, 3.41], [8.14, 0.72, 0.13], [2.0, 1.82, 1.35], [10.08, 1.66, 3.67], [8.91, 1.19, 8.18], [7.3, 3.81, 4.27], [1.93, 4.19, 3.5], [8.27, 1.52, 5.63], [4.08, 5.47, 2.01], [8.33, 9.43, 9.73], [2.75, 7.29, 6.4], [6.56, 10.66, 6.66], [0.05, 7.43, 5.34], [4.93, 8.73, 5.72]]}}, "density": {"method": "The volume that VASP's r²SCAN+rVV10 gave after the learned potential's quench.", "known_error": "It was 4% from the measured density (root mean square) in 45 oxide glasses and dense films.", "g_per_cm3": 6.21}, "thermal_conductivity": {"method": "Calculated by the harmonic theory of Allen and Feldman, in r²SCAN+rVV10 without spin, by our plane-wave PAW DFT code. That relaxed the cell's atoms again at its volume, to 0.003 eV/Å, and found its force constants by perturbation theory, at 500 eV and Γ. They were interpolated to 4×4×4 wavevectors, with the long-ranged forces of the Born charges. A mode's diffusivity sums its couplings to the others by the heat flux, and we gave that sum's delta function a Gaussian's standard deviation of 1 meV, which is four spacings of the lower half of the modes. The modes have Bose–Einstein statistics, and the structure is frozen at every temperature. Anharmonicity, the long free paths of sound waves, any electrons' heat and a film's interfaces are left out.", "known_error": "It usually reads low, and it failed its check on films. For about 55 bulk oxide glasses at room temperature, it gave a median 0.8 of the measured value, and 0.65 to 1.1 for eight in ten. About a quarter of those were measured as diffusivities, which we multiplied by our own heat capacities. For 19 oxide and nitride films the median was 0.8 too, but that range was 0.5 to 1.6, and it predicted the changes between one laboratory's films no better than assuming none. In–Zn and In–Ga–Zn oxides read 0.45 to 0.75, and no oxide of Hf or Zr could be checked. Other temperatures are nearly unchecked, and the cold values can be much lower still, as Si₃N₄'s was at 100 K.", "at_300_k_w_per_m_k": 0.758, "along_x_y_and_z_at_300_k_w_per_m_k": [0.728, 0.789, 0.758], "by_temperature_w_per_m_k": {"100 K": 0.422, "150 K": 0.556, "200 K": 0.649, "250 K": 0.714, "300 K": 0.758, "400 K": 0.813, "500 K": 0.842, "600 K": 0.86}}, "dielectric_response": {"method": "Perturbation theory in r²SCAN+rVV10 by our DFT code, on a shifted 2×2×2 mesh, with the ions' part from the harmonic modes at Γ. One soft mode can dominate that part in a cell.", "known_error": "These weren't themselves checked against measurements. In 356 oxide cells both constants were a median 2% above those of a method in VASP, whose static constant erred by about 25% against measured oxides. That one was 1.6 to 1.8 times too high for five of nine films with much La or Zr, and only 0.4 to 0.6 of the four highest measured constants, those of Nb₂O₅, SrTa₂O₆, LaLuO₃ and a bismuth borate.", "electronic_dielectric_constant": 4.14, "static_dielectric_constant": 15.1, "mean_born_charges_e": {"Al": 2.74, "Ga": 2.94, "In": 3.26, "O": -2.09}}, "run_times": ["r²SCAN+rVV10 relaxation, perturbation theory with a field and Allen–Feldman sums in our DFT code (100 atoms): 457 s on 16 vCPUs (AMD EPYC)."]}